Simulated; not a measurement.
{"formula": "SrCaW2O8", "space_group": "I-4m2", "property": "Bader charges", "method": {"name": "r²SCAN, with Bader's analysis of the density", "program": "our DFT code", "known_error": "In our tests on over 100 crystals, our DFT code's and VASP's mean charges of an element differed by 0.01 e in the median, and by about 0.3 e at most, in perchlorates, where our DFT code's match a calculation with all the electrons."}, "notes": ["A Bader charge is not an oxidation state: in a salt it's usually smaller, and in an alloy it also counts how the atoms share the space.", "Our own script averages the atoms' charges, and gives any maximum of the density on a bond between two like atoms of a non-metal or metalloid to those atoms.", "The values leave out spin–orbit coupling.", "The remaining notes are on the crystal's structure and ground state.", "In a wide-gap oxide of Ti, V, Nb, Ta, Mo or W, the gap in r²SCAN is typically 0 to 15% below the measured edge of absorption, by our tests."], "values": {"mean_charges_e": {"Sr": 1.68, "Ca": 1.69, "W": 2.92, "O": -1.15}, "mean_basin_volumes_Å3": {"Sr": 16.0, "Ca": 12.4, "W": 11.5, "O": 17.6}}, "structure": {"cell": {"a": 7.539, "c": 6.753}, "sites": [["Sr", "2a", 0, 0, 0], ["Ca", "2c", 0, 0.5, 0.25], ["W", "2b", 0, 0, 0.5], ["W", "2d", 0, 0.5, 0.75], ["O", "8i", 0.1882, 0, 0.6594], ["O", "8i", 0.3168, 0, 0.0849]], "relaxed_in": "r²SCAN", "starting_structure": "a calculated one from the Alexandria database"}, "ground_state": {"method": "r²SCAN", "program": "our DFT code", "energy_above_hull_meV_per_atom": 63, "magnetic_order": "none"}, "run_times": {"this_property": ["Our DFT code, r²SCAN single point with Bader charges (12 atoms, 192 k-points): 19 s on 4 vCPUs (AMD EPYC)."]}}